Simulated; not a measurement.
{"formula": "Mo2Rh9Ir", "space_group": "P-1", "property": "orbital make-up of the electronic states", "method": {"name": "r²SCAN, with Löwdin's projections of the states", "program": "our DFT code", "known_error": "In our tests on 61 crystals, our DFT code and VASP agreed within 0.05 eV on a centre and 1 point on a share nine times in ten, but another choice of orbitals often changes a share by 10 to 60% of itself, and typically moves a centre by 0.1 eV, or by 0.3 for an early metal's d and 0.7 for a metal's p."}, "notes": ["Our DFT code projects the states on free atoms' orbitals, made orthogonal by Löwdin's method, and our own script averages over energy, so counts and shares are approximate.", "A shell's centre is the mean energy of the middle 80% of its filled states, over all its element's atoms, and its marks are the means around their 10% and 90% points. Its count includes its share of the bonds, so a formally empty shell has one too.", "Energies are from the Fermi level, and states are counted down to −12 eV, or −17 for Mo 4d. A shell may have gaps between its marks, so its centre is a mean and needn't be a level. Weight in a distant band can pull a mark far out, and the centre too.", "Densities of states are of both spins, and are converged to about 5%, except beside narrow peaks and in dips. Those at the Fermi level are averaged over about 0.1 eV, so beside a steep edge they take in its tail.", "The rest of the states lies in shells that aren't named, such as most elements' outer s, or in no orbital, as between the atoms. Most metals' empty p shells aren't projected on, so their neighbours' counts and shares take in part of that weight.", "These states are calculated without spin–orbit coupling, which would split Ir 5d."], "values": {"filled_shells": {"Mo 4d": {"electrons_per_atom": 5.0, "centre_eV": -3.25, "lower_mark_eV": -5.7, "upper_mark_eV": -0.6}, "Rh 4d": {"electrons_per_atom": 8.2, "centre_eV": -3.08, "lower_mark_eV": -5.5, "upper_mark_eV": -0.8}, "Ir 5d": {"electrons_per_atom": 7.8, "centre_eV": -3.65, "lower_mark_eV": -5.8, "upper_mark_eV": -0.9}}, "states_at_the_fermi_level_per_eV_per_atom": 0.96, "mean_states_per_eV_per_atom_in_ranges_from_the_fermi_level": {"−1.5 to 0 eV": 1.15, "−0.3 to 0 eV": 1.02, "0 to 0.3 eV": 1.0, "0 to 1.5 eV": 0.98}, "shares_at_the_fermi_level_percent": {"Rh 4d": 72, "Mo 4d": 13, "Ir 5d": 8, "the rest": 7}, "states_at_the_fermi_level_per_eV_per_atom_of_its_element": {"Mo 4d": 0.75, "Rh 4d": 0.92, "Ir 5d": 0.88}}, "structure": {"cell": {"a": 4.684, "b": 6.054, "c": 6.058, "alpha": 84.29, "beta": 82.81, "gamma": 82.73}, "sites": [["Mo", "2i", 0.2498, 0.5929, 0.9085], ["Rh", "1a", 0, 0, 0], ["Rh", "2i", 0.0011, 0.3327, 0.6734], ["Rh", "2i", 0.2494, 0.9152, 0.5834], ["Rh", "2i", 0.2512, 0.2587, 0.2413], ["Rh", "2i", 0.4963, 0.825, 0.1687], ["Ir", "1h", 0.5, 0.5, 0.5]], "relaxed_in": "r²SCAN", "starting_structure": "a calculated one from the Alexandria database"}, "ground_state": {"method": "r²SCAN", "program": "our DFT code", "energy_above_hull_meV_per_atom": 86, "magnetic_order": "none"}, "notes_on_the_results": {"notes": ["Within 1.5 eV of the Fermi level the density of states, per eV and atom and averaged over about 0.1 eV, is highest (1.32) at the lower end of that range. Within 1.5 eV of the Fermi level it is lowest (0.81) at the upper end of that range."]}, "run_times": {"this_property": ["Our DFT code, r²SCAN single point with density of states (12 atoms, 288 k-points, 1,694-point k-mesh for the density of states): 2.7 min on 16 vCPUs (Intel Xeon)."]}}